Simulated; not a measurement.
{"formula": "BaNiO2", "space_group": "Cmcm", "property": "electric field gradients and quadrupole couplings", "method": {"name": "r²SCAN+U (U = 2.4 eV on Ni)", "program": "our DFT code", "known_error": "In our tests on 74 crystals, none a known magnet or with a U, 83 quadrupole couplings lay typically 10% from the measured ones, but small ones can be far off, and in four salts with nearly degenerate d orbitals Fe's Mössbauer splittings were mostly 1.6 to 3 times too large."}, "notes": ["The gradients are for atoms at rest. Vzz is the tensor's principal value of largest size. A coupling is the size of eQVzz/h, for the isotope's tabulated quadrupole moment Q (Stone, IAEA, INDC(NDS)-0833, 2021).", "The gradient at Ni is less sure than the known error says. In our repeats of gradients over 0.3 × 10²¹ V/m² that passed our other checks, our DFT code's and VASP's sizes differed by over a quarter at 17 of 48 sites of Ni and 12 of 44 of Ir, against 4% of all others.", "The remaining notes are on the crystal's structure and ground state.", "In a compound of low-spin Fe, Co or Ni without moments, the gap in r²SCAN+U can be too wide as well as too narrow."], "structure": {"cell": {"a": 5.73, "b": 9.231, "c": 4.749}, "sites": [["Ba", "4c", 0, 0.3456, 0.25], ["Ni", "4a", 0, 0, 0], ["O", "8g", 0.2196, 0.0804, 0.25]], "relaxed_in": "r²SCAN+U (U = 2.4 eV on Ni)", "starting_structure": "a calculated one from the Materials Project"}, "values": {"sites": {"Ba": {"Vzz_1e21_V_per_m2": -16.6, "asymmetry": 0.57, "isotope": "137Ba", "quadrupole_coupling_size_MHz": 94.5, "highest_NQR_line_MHz": 49.7}, "Ni": {"Vzz_1e21_V_per_m2": -19.1, "asymmetry": 0.15, "isotope": "61Ni", "quadrupole_coupling_size_MHz": 74.7, "highest_NQR_line_MHz": 37.5}, "O": {"Vzz_1e21_V_per_m2": -9.06, "asymmetry": 0.12, "Vzz_axis": "at 85° to its shortest bond (to Ni)", "isotope": "17O", "quadrupole_coupling_size_MHz": 5.61, "highest_NQR_line_MHz": 1.68}}}, "ground_state": {"method": "r²SCAN+U", "program": "our DFT code", "energy_above_hull_meV_per_atom": 22, "magnetic_order": "none"}, "notes_on_the_results": {"notes": ["By Löwdin's projections, O's p orbital along the axis of Vzz holds 1.79 electrons, and the two across it 1.61 each on average. These counts move charge from anions to cations, so they compare only between sites with like neighbours, and to about 0.03 electron. So small an imbalance says little about the gradient."]}, "run_times": {"this_property": ["Our DFT code, r²SCAN+U single point with electric field gradients (8 atoms, 300 k-points): 9 s on 4 vCPUs (AMD EPYC).", "Our DFT code, r²SCAN+U single point (8 atoms, 300 k-points): 13 s on 4 vCPUs (AMD EPYC).", "Together these used 88 vCPU-seconds."]}}